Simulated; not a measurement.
{"formula": "LiBaAs", "space_group": "P-6m2", "property": "Seebeck coefficient against doping and temperature", "of": {"carriers": "electrons"}, "method": {"name": "Boltzmann equation at a constant relaxation time, on r²SCAN's bands with spin–orbit coupling and without rVV10", "program": "The DFT code and BoltzTraP2 26.3.1", "known_error": "In our tests on 18 doped crystals with gaps under 1 eV in r²SCAN, it missed 76 measured coefficients by 24 μV/K in the median, and nine in ten by under 100."}, "notes": ["BoltzTraP2 interpolated the bands from 143 k-points that symmetry leaves distinct, and misses further points near the edges by about 1 meV.", "Each mass is that of one parabolic band with as many electrons and the same conductivity or Seebeck coefficient. Those are of the electrons alone, and count the undoped crystal's own among them.", "The values without an axis are for grains of all orientations side by side.", "While one sign of carrier conducts, the coefficient depends on how the relaxation time changes with energy, and not on its length. The second set of values has scattering in proportion to the density of states, which in doped crystals missed measurements by more, nearly always falling short, and sometimes had the wrong sign.", "Doping only moves the Fermi level in the static crystal's bands, which is crude at 10²¹ per cm³. Phonon drag and polarons are left out, and whether the crystal can be so doped or so heated isn't calculated.", "The remaining notes are on the crystal's structure and ground state.", "A real form can lie above another if it is made at high pressure or temperature. DFT can also misrank two forms, as r²SCAN puts rutile above anatase, and hcp Co above bcc."], "caution": "Some of these results are doubtful; see the notes after them.", "values": {"net_doping_per_cm3": [1e+18, 1e+19, 1e+20, 1e+21], "seebeck_coefficient_microvolt_per_K": {"300 K": [-339, -158, -61, -95], "600 K": [-474, -287, -169, -146], "900 K": [-594, -444, -281, -184]}, "seebeck_coefficient_with_scattering_by_density_of_states_microvolt_per_K": {"300 K": [-282, -109, -7, 120], "600 K": [-387, -198, -49, 68], "900 K": [-478, -297, -120, 19]}, "seebeck_coefficient_by_axis_microvolt_per_K": {"a": {"300 K": [-340, -159, -78, -126], "600 K": [-506, -322, -226, -185], "900 K": [-667, -511, -346, -222]}, "c": {"300 K": [-339, -158, -54, -67], "600 K": [-462, -273, -141, -108], "900 K": [-553, -405, -239, -144]}}, "conductivity_over_relaxation_time_1e18_per_ohm_m_s": {"300 K": [0.12, 1.2, 8.5, 32], "600 K": [0.09, 0.86, 6.0, 28], "900 K": [0.05, 0.46, 4.0, 25]}, "conductivity_over_relaxation_time_by_axis_1e18_per_ohm_m_s": {"a": {"300 K": [0.049, 0.46, 3.5, 23], "600 K": [0.038, 0.37, 2.9, 21], "900 K": [0.027, 0.25, 2.3, 19]}, "c": {"300 K": [0.27, 2.6, 19, 50], "600 K": [0.19, 1.8, 12, 44], "900 K": [0.096, 0.88, 7.2, 36]}}, "undoped_seebeck_coefficient_microvolt_per_K": {"600 K": -106, "900 K": -6}, "undoped_seebeck_coefficient_with_scattering_by_density_of_states_microvolt_per_K": {"600 K": -523, "900 K": -293}, "undoped_seebeck_coefficient_by_axis_microvolt_per_K": {"a": {"600 K": -265, "900 K": -111}, "c": {"600 K": -55, "900 K": 43}}, "undoped_conductivity_over_relaxation_time_1e18_per_ohm_m_s": {"600 K": 0.00034, "900 K": 0.016}, "undoped_conductivity_over_relaxation_time_by_axis_1e18_per_ohm_m_s": {"a": {"600 K": 0.00013, "900 K": 0.0077}, "c": {"600 K": 0.00077, "900 K": 0.032}}, "undoped_carriers_of_each_sign_per_cm3": {"600 K": 2100000000000000.0, "900 K": 1.7e+17}, "fermi_level_above_the_conduction_band_bottom_eV": {"300 K": [-0.03, 0.04, 0.2, 0.33], "600 K": [-0.14, -0.02, 0.13, 0.3], "900 K": [-0.33, -0.15, 0.04, 0.24]}, "conductivity_mass_in_electron_masses": {"300 K": [0.23, 0.24, 0.33, 0.88], "600 K": [0.31, 0.33, 0.47, 0.99], "900 K": [0.6, 0.61, 0.71, 1.1]}, "seebeck_mass_in_electron_masses": {"300 K": [0.3, 0.31, 0.44, 3.4], "600 K": [0.43, 0.46, 0.78, 2.9], "900 K": [1.0, 1.1, 1.4, 2.8]}, "highest_power_factor_over_relaxation_time_1e10_W_per_m_K2_s": {"300 K": 29, "600 K": 60, "900 K": 85}, "doping_at_that_power_factor_per_cm3": {"300 K": 1e+21, "600 K": 1e+21, "900 K": 1e+21}, "seebeck_coefficient_at_that_power_factor_microvolt_per_K": {"300 K": -95, "600 K": -146, "900 K": -184}, "with_a_coefficient_of_at_least_100_microvolt_per_K": {"highest_power_factor_over_relaxation_time_1e10_W_per_m_K2_s": {"300 K": 3.0}, "doping_at_that_power_factor_per_cm3": {"300 K": 1e+19}, "seebeck_coefficient_at_that_power_factor_microvolt_per_K": {"300 K": -133}}, "gap_of_these_bands_eV": 0.97}, "structure": {"cell": {"a": 4.506, "c": 4.571}, "sites": [["Li", "1a", 0, 0, 0], ["Ba", "1d", "1/3", "2/3", 0.5], ["As", "1e", "2/3", "1/3", 0]], "relaxed_in": "r²SCAN+rVV10", "starting_structure": "a calculated one from the Materials Project"}, "ground_state": {"method": "r²SCAN+rVV10", "program": "dft", "energy_above_hull_meV_per_atom": 44, "magnetic_order": "none"}, "notes_on_the_results": {"notes": ["The undoped crystal's own electrons and holes change the coefficient by 10 μV/K or more up to 10¹⁸ per cm³ at 900 K, and the second set's often at heavier doping and lower temperature too. Those values hang on the gap, and on giving electrons and holes the same relaxation time. r²SCAN usually makes a gap too narrow. HSE06 gives these bands a gap of 1.20 eV.", "The bands have a gap of 0.97 eV, against a gap of 0.99 eV without spin–orbit coupling.", "Within 0.3 eV of their bottom, the conduction bands have minima at Γ (one valley) and at M (3 valleys, 0.30 eV higher). Valleys with a barrier of under 15 meV between them count as one.", "The undoped values hang on the gap, and the coefficient above all on the assumption that electrons and holes have the same relaxation time. At 600 K they hold only for a perfect crystal, since a real one's defects can outnumber so few carriers. At 300 K the gap is too wide for the sums to give them.", "The highest power factor is sought among the dopings of 10¹⁷ to 10²¹ per cm³ that give the coefficient the carriers' own sign, and leave the Fermi level within 0.5 eV of the gap. At 300, 600 and 900 K it is still rising at one of those limits. At 300 K its coefficient is under 100 μV/K in size, so the carriers' own conduction of heat would leave a poor thermoelectric.", "The remaining notes are on the crystal's structure and ground state.", "The crystal lies 44 meV per atom above another structure of this formula, one built by analogy with a form of LiBaP, in space group P6_3/mmc.", "At its size, the gap in r²SCAN+rVV10 is typically 20 to 40% too narrow, by our tests, and can be under half the real one."]}, "run_times": {"this_property": ["r²SCAN single point, 2 runs (3 atoms): 7 s (5×5×5 k-mesh) and 7 s (8×8×8 k-mesh) on 4 vCPUs (AMD EPYC).", "r²SCAN single point with band energies, 2 runs (3 atoms, 7×7×7 k-mesh): 7 s (bands at 3 k-points) and 11 s (bands at 133 k-points) on 4 vCPUs (AMD EPYC).", "r²SCAN+SOC single point with band energies, 4 runs (3 atoms, 7×7×7 k-mesh): from 11 s (bands at 20 k-points) to 19 s (bands at 76 k-points) on 4 vCPUs (AMD EPYC), summing to 59 s.", "BoltzTraP2, band interpolation and Boltzmann transport (3 atoms, 8 bands, 143 irreducible k-points): 24 s on 4 vCPUs (AMD EPYC).", "BoltzTraP2, band interpolation and search for valleys (3 atoms, 8 bands, 143 irreducible k-points): 20 s on 4 vCPUs (AMD EPYC).", "Together these used 9.0 vCPU-minutes."]}}